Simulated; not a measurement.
{"material": "amorphous SiO₂/largely crystalline HfO₂ with an oxide layer of 75% Nb and 25% Mo", "family": "dipole layers between amorphous silica and largely crystalline hafnia", "design": {"dopant": "Mo", "codopant": "Nb", "share": 75}, "added_cations_1e14_per_cm2": {"Mo": 1.81, "Nb": 5.44}, "method": "Learned potentials made this structure. NEP89 quenched the two films, and PET-MAD relaxed them, and then, with every mass set to 25 u, melted the middle of the stack at 5000 K, held it at 3200 K for 4.5 ps, cooled it to 1400 K in 9 ps and then to 100 K, and relaxed it. r²SCAN at 500 eV (PAW, Γ point, dipole correction) then relaxed it for up to 12 steps, towards 0.12 eV/Å. Atoms tagged 0 stayed where the potentials put them, and those tagged 2 moved as one body. The undoped stacks' and crystalline oxides' values were calculated beforehand in the DFT code, with the same PAW files. A threshold shift is the vacuum step of a blank, which is the same stack with a layer of HfO₂, less this stack's.", "check_against_measurements": "This method missed its check: for six elements, differences between mean shifts were 0.32 V off, where 0.25 was allowed and predicting no change gives 0.44. That supports a large change's direction, and not its size. The other quantities are unchecked. No measured shift was compared for Mo. No measured shift was compared for Nb.", "limits": "There is no silicon channel, gate metal or fixed charge, and the layer was put at the interface by hand. The potentials have no explicit long-range electrostatics. PET-MAD's energies favour large dipoles more than r²SCAN's do, so it probably exaggerates differences between layers. The slab's free faces can set its gap. The melt's height is fixed by an assumed volume for each oxide, which the added thickness mostly repeats.", "note": "This is one small glass. Its step scatters from glass to glass by 0.6 to 1.2 V, depending on the layer, so only the mean of many is a prediction. A state's shares are as the DFT code divides it among the atoms, and another division would give other shares.", "zero_of_the_shifts": "The blank only adds HfO₂ to HfO₂, which should shift nothing, yet its vacuum step lies 0.26 ± 0.05 V from that of the stack with no layer, for an unknown cause. So the zero of these shifts is unsure by about that much, and those from the blank were mostly more negative than the measured ones. This layer's mean shift is negative from the blank and positive from the stack with no layer, so the calculation doesn't show which way it moves a threshold.", "threshold_shift_of_all_cells_V": {"mean": -0.178, "standard_error": 0.065, "cells": 124, "mean_from_the_stack_with_no_layer": 0.084}, "r2SCAN": {"vacuum_step_hafnia_less_silica_eV": -1.372, "slab_gap_eV": 3.278, "highest_filled_state_shares": {"Si": 0.0, "O": 0.95, "Hf": 0.04, "Nb": 0.01, "Mo": 0.0}, "lowest_empty_state_shares": {"Si": 0.0, "O": 0.32, "Hf": 0.02, "Nb": 0.52, "Mo": 0.14}, "threshold_shift_V": -0.649, "largest_force_left_eV_per_angstrom": 0.102, "dopants": {"Mo": {"effective_coordination_number": 3.82, "oxygen_bond_angstrom": 1.764, "share_of_its_oxygens_on_Si": 0.12, "share_of_its_oxygens_on_Hf": 0.12}, "Nb": {"effective_coordination_number": 5.33, "oxygen_bond_angstrom": 1.965, "share_of_its_oxygens_on_Si": 0.18, "share_of_its_oxygens_on_Hf": 0.54}}, "Si_O_Si_bridges": 45, "oxygens_on_one_Si": 6, "O_O_bonds": 0}, "structure_from_the_learned_potentials": {"cell_angstrom": [10.5, 10.5, 30.0], "elements": "Si O O Si O O Si O O O O O O O O O O O Si Si O Si O O O O Si Si O O Si O O Si Si O Si O Si Si O O O O Si Si O O O O O O O Si Si O O O Si Si Si O O Si O O O Si O O O Si O Hf Hf O Hf O O O Hf O O Hf O O O O O O Hf Hf Hf O O O O Hf O Hf Hf O O Hf Hf O O Hf O Hf Hf O Hf O Hf O Hf O O O O O Hf O O Hf O O O Hf O O O O O O O O O O O Hf O Hf O O Nb O Nb O Nb O O O O Mo O O O Nb O O Nb O O Nb O Mo O O O O O", "tags": "11011001011100100110111101100100010001010000011110010010001101101000101011122212211221222112121122221112122112222112111122112212112121122122111211111111111111111111111111111", "positions_angstrom": [[3.982, 9.948, 12.437], [3.554, 6.772, 9.757], [6.627, 9.704, 5.404], [9.178, 1.414, 11.819], [6.923, 3.605, 14.679], [6.718, 4.893, 7.598], [4.509, 2.993, 8.311], [5.881, 2.937, 9.173], [7.6, 8.615, 7.696], [0.165, 0.829, 12.227], [5.516, 10.177, 11.915], [8.037, 0.312, 11.501], [5.556, 5.339, 5.26], [1.045, 4.351, 5.921], [3.904, 9.494, 9.712], [8.348, 3.036, 8.261], [1.243, 9.675, 5.535], [7.591, 4.661, 10.176], [8.019, 7.012, 13.065], [0.204, 8.68, 6.311], [3.481, 8.462, 11.938], [6.994, 9.581, 11.605], [2.866, 0.554, 11.902], [1.497, 8.224, 10.159], [4.457, 6.346, 7.38], [9.409, 9.167, 9.893], [3.111, 8.203, 10.371], [7.862, 9.688, 6.48], [9.864, 2.401, 6.224], [10.254, 4.741, 10.078], [4.021, 10.445, 8.42], [7.293, 3.114, 5.813], [2.915, 6.08, 5.287], [0.272, 3.196, 9.825], [3.371, 5.82, 8.443], [4.822, 3.277, 6.731], [7.117, 3.914, 8.841], [8.684, 6.797, 9.279], [1.555, 5.878, 6.177], [8.898, 5.612, 10.375], [3.652, 4.265, 8.86], [3.831, 10.454, 5.3], [1.917, 5.953, 7.758], [3.85, 1.557, 8.51], [6.113, 4.17, 6.259], [1.46, 1.04, 11.233], [6.934, 8.74, 10.205], [8.531, 2.206, 13.095], [1.404, 5.669, 19.112], [1.891, 1.73, 6.153], [5.171, 9.845, 7.439], [1.517, 2.596, 10.725], [8.015, 0.734, 6.969], [0.844, 2.901, 6.657], [7.644, 2.178, 14.458], [9.223, 9.119, 5.803], [2.683, 10.059, 7.585], [0.941, 3.118, 8.271], [0.468, 9.269, 9.47], [8.159, 8.337, 9.214], [2.395, 0.167, 6.098], [4.342, 9.295, 19.362], [4.322, 4.194, 14.016], [8.362, 2.306, 6.79], [1.086, 0.212, 9.868], [4.749, 7.971, 5.381], [0.517, 7.113, 5.919], [4.431, 6.442, 5.766], [8.807, 6.264, 11.858], [0.293, 8.938, 7.918], [9.507, 2.316, 10.484], [5.069, 9.499, 5.84], [9.922, 7.217, 17.332], [8.446, 9.146, 20.671], [0.386, 7.526, 19.306], [3.714, 9.152, 22.92], [4.831, 7.403, 23.209], [6.196, 0.4, 24.681], [4.504, 7.306, 21.081], [3.712, 5.657, 22.921], [4.829, 0.402, 23.206], [5.306, 10.24, 17.182], [6.969, 9.058, 19.159], [7.494, 9.146, 24.31], [3.714, 2.154, 22.919], [6.648, 5.746, 19.266], [8.964, 5.649, 22.921], [6.24, 2.146, 22.723], [8.639, 0.396, 24.732], [1.706, 4.462, 12.776], [7.943, 5.462, 20.859], [2.246, 9.15, 24.314], [2.935, 5.499, 20.65], [3.39, 3.904, 24.733], [7.424, 3.55, 17.624], [7.78, 1.295, 18.727], [8.638, 3.895, 24.73], [4.828, 3.905, 23.207], [8.643, 7.398, 24.738], [7.491, 2.146, 24.307], [5.728, 4.014, 18.757], [7.221, 0.371, 20.95], [4.189, 2.13, 15.992], [2.243, 2.153, 24.309], [3.396, 8.966, 17.568], [0.947, 3.903, 24.683], [8.965, 9.146, 22.92], [2.962, 9.189, 20.873], [7.136, 3.594, 20.388], [10.083, 7.398, 23.212], [10.079, 3.898, 23.207], [0.994, 9.141, 22.73], [7.494, 5.647, 24.31], [4.757, 7.393, 17.698], [5.74, 7.507, 19.492], [3.395, 7.405, 24.74], [8.375, 2.017, 20.751], [9.96, 7.702, 21.086], [2.04, 7.414, 20.685], [7.398, 7.393, 20.976], [6.242, 9.144, 22.726], [6.202, 7.398, 24.683], [5.908, 0.316, 19.352], [4.338, 3.929, 21.086], [6.197, 3.901, 24.681], [2.243, 5.653, 24.313], [4.549, 0.468, 21.083], [0.99, 2.146, 22.725], [1.81, 9.215, 18.928], [3.336, 2.129, 20.543], [6.241, 5.648, 22.725], [9.443, 5.779, 19.524], [0.991, 5.647, 22.727], [9.562, 3.931, 21.151], [9.966, 2.256, 19.411], [3.389, 0.404, 24.731], [8.963, 2.145, 22.917], [1.833, 3.695, 20.486], [0.952, 7.397, 24.688], [0.948, 0.402, 24.682], [0.427, 1.282, 17.295], [0.598, 0.447, 19.336], [2.412, 1.56, 18.784], [10.079, 0.397, 23.208], [1.774, 2.562, 14.927], [7.517, 8.511, 12.716], [0.152, 4.261, 19.433], [7.334, 6.113, 16.226], [8.84, 2.43, 17.505], [9.788, 9.322, 19.111], [4.859, 0.541, 15.537], [2.136, 5.395, 15.355], [10.104, 3.924, 17.653], [8.666, 1.906, 15.711], [4.441, 6.407, 15.402], [2.495, 4.091, 14.214], [2.572, 3.772, 17.253], [5.2, 4.59, 16.839], [2.333, 7.29, 17.171], [2.187, 1.983, 16.845], [4.949, 2.154, 19.136], [9.092, 7.141, 14.317], [3.463, 5.782, 16.966], [7.907, 8.853, 16.281], [6.484, 1.029, 14.609], [5.838, 5.169, 14.993], [4.078, 10.07, 14.051], [8.622, 7.339, 16.121], [3.993, 5.328, 18.948], [6.734, 6.162, 13.603], [9.784, 0.387, 21.093], [2.856, 0.042, 16.422], [1.988, 0.442, 20.896]]}, "structure_after_r2SCAN": {"cell_angstrom": [10.5, 10.5, 30.0], "elements": "Si O O Si O O Si O O O O O O O O O O O Si Si O Si O O O O Si Si O O Si O O Si Si O Si O Si Si O O O O Si Si O O O O O O O Si Si O O O Si Si Si O O Si O O O Si O O O Si O Hf Hf O Hf O O O Hf O O Hf O O O O O O Hf Hf Hf O O O O Hf O Hf Hf O O Hf Hf O O Hf O Hf Hf O Hf O Hf O Hf O O O O O Hf O O Hf O O O Hf O O O O O O O O O O O Hf O Hf O O Nb O Nb O Nb O O O O Mo O O O Nb O O Nb O O Nb O Mo O O O O O", "tags": "11011001011100100110111101100100010001010000011110010010001101101000101011122212211221222112121122221112122112222112111122112212112121122122111211111111111111111111111111111", "positions_angstrom": [[4.012, 9.977, 12.373], [3.542, 6.773, 9.757], [6.627, 9.704, 5.404], [9.19, 1.469, 11.704], [7.049, 3.78, 14.538], [6.718, 4.893, 7.598], [4.509, 2.993, 8.311], [5.878, 2.947, 9.181], [7.6, 8.615, 7.696], [0.143, 0.834, 12.152], [5.523, 10.223, 11.801], [8.001, 0.435, 11.35], [5.556, 5.339, 5.26], [1.045, 4.351, 5.921], [3.895, 9.493, 9.704], [8.348, 3.036, 8.261], [1.243, 9.675, 5.535], [7.636, 4.677, 10.156], [8.16, 7.176, 12.938], [0.204, 8.68, 6.311], [3.511, 8.473, 11.935], [7.016, 9.666, 11.509], [2.861, 0.552, 11.859], [1.498, 8.258, 10.185], [4.457, 6.346, 7.38], [9.415, 9.154, 9.896], [3.113, 8.205, 10.376], [7.862, 9.688, 6.48], [9.864, 2.401, 6.224], [10.308, 4.78, 10.051], [4.021, 10.445, 8.42], [7.293, 3.114, 5.813], [2.915, 6.08, 5.287], [0.323, 3.236, 9.809], [3.371, 5.82, 8.443], [4.822, 3.277, 6.731], [7.117, 3.914, 8.841], [8.705, 6.793, 9.18], [1.555, 5.878, 6.177], [8.942, 5.643, 10.303], [3.652, 4.265, 8.86], [3.831, 10.454, 5.3], [1.917, 5.953, 7.758], [3.85, 1.557, 8.51], [6.113, 4.17, 6.259], [1.46, 1.052, 11.192], [6.942, 8.735, 10.17], [8.59, 2.364, 12.916], [1.645, 5.883, 18.899], [1.891, 1.73, 6.153], [5.171, 9.845, 7.439], [1.546, 2.62, 10.727], [8.015, 0.734, 6.969], [0.844, 2.901, 6.657], [7.76, 2.354, 14.3], [9.223, 9.119, 5.803], [2.683, 10.059, 7.585], [0.941, 3.118, 8.271], [0.472, 9.282, 9.467], [8.174, 8.328, 9.194], [2.395, 0.167, 6.098], [4.567, 9.52, 19.142], [4.466, 4.445, 13.81], [8.362, 2.306, 6.79], [1.083, 0.239, 9.818], [4.749, 7.971, 5.381], [0.517, 7.113, 5.919], [4.431, 6.442, 5.766], [8.9, 6.39, 11.737], [0.293, 8.938, 7.918], [9.556, 2.345, 10.381], [5.069, 9.499, 5.84], [10.14, 7.409, 17.11], [8.685, 9.375, 20.438], [0.628, 7.743, 19.052], [3.975, 9.378, 22.684], [5.092, 7.63, 22.973], [6.457, 0.627, 24.445], [4.748, 7.538, 20.861], [3.973, 5.884, 22.684], [5.09, 0.629, 22.97], [5.512, 10.478, 16.984], [7.199, 9.294, 18.944], [7.756, 9.372, 24.074], [3.975, 2.381, 22.682], [6.872, 5.983, 19.066], [9.225, 5.876, 22.685], [6.501, 2.373, 22.487], [8.9, 0.623, 24.495], [1.85, 4.72, 12.56], [8.203, 5.717, 20.626], [2.507, 9.377, 24.077], [3.16, 5.726, 20.447], [3.651, 4.131, 24.497], [7.678, 3.798, 17.442], [8.013, 1.519, 18.512], [8.9, 4.121, 24.494], [5.089, 4.132, 22.97], [8.904, 7.625, 24.501], [7.752, 2.372, 24.071], [5.964, 4.256, 18.572], [7.46, 0.604, 20.729], [4.353, 2.351, 15.77], [2.504, 2.379, 24.072], [3.596, 9.18, 17.37], [1.208, 4.129, 24.446], [9.226, 9.372, 22.684], [3.189, 9.424, 20.659], [7.392, 3.837, 20.189], [10.344, 7.624, 22.976], [10.34, 4.124, 22.971], [1.255, 9.368, 22.493], [7.755, 5.874, 24.074], [4.952, 7.615, 17.496], [5.972, 7.746, 19.267], [3.656, 7.631, 24.503], [8.598, 2.242, 20.539], [10.197, 7.903, 20.844], [2.288, 7.643, 20.436], [7.633, 7.634, 20.751], [6.503, 9.371, 22.489], [6.463, 7.625, 24.447], [6.137, 0.542, 19.131], [4.582, 4.152, 20.859], [6.458, 4.128, 24.445], [2.504, 5.88, 24.076], [4.788, 0.691, 20.856], [1.251, 2.373, 22.489], [2.035, 9.459, 18.724], [3.575, 2.355, 20.312], [6.502, 5.874, 22.488], [9.685, 5.99, 19.27], [1.252, 5.873, 22.491], [9.825, 4.162, 20.918], [10.187, 2.484, 19.19], [3.65, 0.63, 24.495], [9.224, 2.372, 22.681], [2.068, 3.915, 20.264], [1.213, 7.624, 24.452], [1.209, 0.629, 24.446], [0.635, 1.499, 17.072], [0.822, 0.678, 19.104], [2.633, 1.824, 18.556], [10.34, 0.623, 22.971], [1.932, 2.822, 14.723], [7.633, 8.675, 12.639], [0.396, 4.468, 19.201], [7.48, 6.367, 16.052], [9.067, 2.647, 17.287], [10.02, 9.542, 18.879], [5.008, 0.735, 15.351], [2.296, 5.653, 15.139], [10.361, 4.125, 17.419], [8.821, 2.086, 15.512], [4.586, 6.605, 15.23], [2.645, 4.356, 13.995], [2.76, 4.036, 17.027], [5.389, 4.792, 16.664], [2.506, 7.499, 17.038], [2.391, 2.222, 16.618], [5.195, 2.383, 18.922], [9.271, 7.313, 14.145], [3.621, 5.991, 16.792], [8.136, 9.087, 16.086], [6.614, 1.199, 14.413], [5.99, 5.355, 14.845], [4.184, 10.147, 13.974], [8.808, 7.552, 15.939], [4.219, 5.547, 18.756], [6.881, 6.329, 13.461], [10.028, 0.612, 20.86], [3.039, 0.278, 16.262], [2.226, 0.682, 20.666]]}, "run_times": ["melt and quench of 2 cells with the learned potential PET-MAD, 64 runs (173 atoms): 2,499 to 8,274 s each on 4 vCPUs (AMD EPYC, Intel Xeon).", "r²SCAN relaxation, 127 runs (173 atoms): 129 to 1,338 s each on 16 vCPUs (AMD EPYC, Intel Xeon).", "HSE06 single point, 4 runs (173 atoms): 445 to 1,099 s each on 16 vCPUs (AMD EPYC, Intel Xeon)."]}